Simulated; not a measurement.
{"formula": "Ba2CaIn2O6", "space_group": "I4/mmm", "property": "dielectric response", "method": {"name": "r²SCAN perturbation theory, at 0 K", "program": "dft", "known_error": "In our tests against measurements, in r²SCAN, electronic permittivities of main-group and closed-shell compounds were typically 4% too high (65 crystals), and static ones from 20 to 40 were 16% off (20, mostly measured at room temperature)."}, "notes": ["The indices and the reflectance, at normal incidence, hold well below the gap and above the vibrations, and the polarisability is by Clausius and Mossotti's relation. A single permittivity is a mean over directions, and the single index and the reflectance follow from the mean electronic permittivity. The principal indices are listed lowest first, and the birefringence is their spread.", "Tensors have x along a and y in the plane of a and b, and a Born tensor is that of the atom at its site's listed position, with a row for each direction of the field. An element's sites are numbered in the structure's order.", "The listed frequencies are harmonic, at Γ and transverse, with each degenerate set given once. Stability away from Γ wasn't calculated.", "The remaining notes are on the crystal's structure and ground state.", "The gap of an oxide of Zn, Cd, In or tetravalent Sn in r²SCAN is often half the real one."], "structure": {"cell": {"a": 4.124, "c": 20.668}, "sites": [["Ba", "4e", 0, 0, 0.1803], ["Ca", "2a", 0, 0, 0], ["In", "4e", 0, 0, 0.4074], ["O", "4e", 0, 0, 0.3054], ["O", "8g", 0, 0.5, 0.0725]], "relaxed_in": "r²SCAN", "starting_structure": "a calculated one from the Open Quantum Materials Database"}, "values": {"static_permittivity": 22.2, "electronic_permittivity": 4.13, "ionic_permittivity": 18.1, "refractive_index": 2.03, "principal_refractive_indices": [1.991, 2.052, 2.052], "birefringence": 0.061, "reflectance_below_the_gap": 0.116, "electronic_polarisability_Å3_per_formula_unit": 21.4, "static_permittivity_tensor": [[23.1, 0, 0], [0, 23.1, 0], [0, 0, 20.3]], "electronic_permittivity_tensor": [[4.21, 0, 0], [0, 4.21, 0], [0, 0, 3.96]], "born_charges_e": [{"site": "Ba", "mean": 2.6, "tensor": [[2.51, 0, 0], [0, 2.51, 0], [0, 0, 2.78]]}, {"site": "Ca", "mean": 2.5, "tensor": [[2.27, 0, 0], [0, 2.27, 0], [0, 0, 2.95]]}, {"site": "In", "mean": 3.1, "tensor": [[3.49, 0, 0], [0, 3.49, 0], [0, 0, 2.31]]}, {"site": "O1", "mean": -2.37, "tensor": [[-2.17, 0, 0], [0, -2.17, 0], [0, 0, -2.79]]}, {"site": "O2", "mean": -2.29, "tensor": [[-2.94, 0, 0], [0, -2.02, 0], [0, 0, -1.89]]}], "infrared_active_frequencies_cm-1": [91, 112, 156, 173, 222, 228, 267, 541, 603], "permittivity_that_each_adds": [3.95, 3.56, 4.53, 0.82, 0.01, 2.84, 1.71, 0.16, 0.47], "other_optical_frequencies_cm-1": [55, 92, 101, 131, 139, 183, 230, 251, 385, 532, 595], "highest_polar_longitudinal_frequency_cm-1": 669}, "ground_state": {"method": "r²SCAN", "program": "dft", "energy_above_hull_meV_per_atom": 35, "magnetic_order": "none"}, "notes_on_the_results": {"notes": ["Of the 18.1 that the ions add to the mean permittivity, 4.53 comes from the vibration at 156 cm⁻¹ (kinetic energy 84% O and 15% Ca), 3.95 from that at 91 cm⁻¹ (56% Ba, 20% In, 13% O and 10% Ca) and 3.56 from that at 112 cm⁻¹ (51% Ba, 26% O and 23% In). The polar vibrations' mean frequency, weighted by what each adds and taken over inverse squares, is 131 cm⁻¹.", "The lowest optical vibration's kinetic energy is 51% Ba, 37% In and 12% O, and the highest one's 93% O.", "The structure's symmetry forbids piezoelectricity."]}, "run_times": {"this_property": ["r²SCAN DFPT Γ-point phonons, permittivity and Born charges with their ground state (11 atoms, 100 k-points, further k-points of its own for the field's response): 15 s on 16 vCPUs (AMD EPYC)."]}}